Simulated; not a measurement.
{"formula": "Sc5Co2Te", "space_group": "I4/mcm", "property": "relaxed structure and formation energy", "method": {"name": "r²SCAN", "program": "dft", "known_error": "On magnetic metals in our tests, it missed measured formation enthalpies by 0.08 eV per atom and volumes by 2% on average. Its competing phases and elements may have used any of our builds. Put on one zero, their energies agreed within 0.13 meV per atom in nine of ten, but about one magnetic run in fifty ended in another state."}, "notes": ["A learned potential took the relaxation's first steps, and DFT finished it. No distortion of lower symmetry was looked for, except any that an order of spins or orbitals brings, so the crystal may be unstable against one.", "The values with spin–orbit coupling rest on a further run, with no atom moved and the spins started along c. All the others leave it out.", "The hull is built from a list of measured and predicted phases of these elements, in the same method. Most of those were relaxed by a learned potential and then loosely by DFT, which in a few left the potential's cell as it was.", "In our tests the cohesive energies of 22 transition metals missed by 0.4 eV per atom on average, and a compound carries its elements' errors in proportion.", "The states at the Fermi level are averaged over about 0.1 eV.", "A label such as Sc1 counts that element's sites, in the structure's order.", "The formation energy is relative to hcp Sc (ferromagnetic in r²SCAN, unlike the real metal; the moments lower that metal by about 40 meV per Sc atom), ferromagnetic fcc Co (lower in r²SCAN than its usual form) and trigonal Te.", "Our list of phases has no other structure of this formula, so none was compared.", "r²SCAN can give a metal moments that are too large, or that the real one lacks, and can choose the wrong order."], "caution": "Some of these results are doubtful; see the notes after them.", "values": {"formation_energy_eV_per_atom": -0.447, "energy_above_hull_meV_per_atom": 52, "cohesive_energy_eV_per_atom": 4.43, "band_gap_eV": 0.0, "states_at_fermi_level_per_eV_per_atom": 0.67, "unenhanced_sommerfeld_coefficient_mJ_per_K2_per_mol_of_atoms": 1.59, "density_g_per_cm3": 4.9, "volume_Å3_per_atom": 19.93, "magnetic_order": "ferromagnetic", "kind_of_order_is_decided_in_this_method": false, "net_moment_μB_per_formula_unit": 1.05, "formation_energy_with_spin_orbit_eV_per_atom": -0.445, "band_gap_with_spin_orbit_eV": 0.0, "states_at_fermi_level_with_spin_orbit_per_eV_per_atom": 0.67, "dimensions_of_bonding": 3, "is_polar": false, "nearest_neighbours_Å": {"Sc–Co": 2.66, "Sc–Te": 3.04}, "neighbours": {"Sc1": "4 Co at 2.66 Å, 8 Sc at 3.14 Å and 2 Te at 3.37 Å", "Sc2": "3 Co (1 at 2.67 and 2 at 2.70 Å), 2 Te at 3.04 Å and 9 Sc (3 at 3.05 to 3.14 and 6 at 3.55 to 3.67 Å)", "Co": "8 Sc (2 at 2.66, 2 at 2.67 and 4 at 2.70 Å) and 1 Co at 2.70 Å", "Te": "10 Sc (8 at 3.04 and 2 at 3.37 Å)"}, "lowest_mixture_of_other_formulas": [{"formula": "Sc6CoTe2", "space_group": "P-62m", "share_of_atoms": 0.562, "formation_energy_eV_per_atom": -0.691, "structure_is_from": "the Materials Project"}, {"formula": "ScCo", "space_group": "Pm-3m", "share_of_atoms": 0.375, "formation_energy_eV_per_atom": -0.295, "structure_is_from": "the Materials Project"}, {"formula": "Sc", "share_of_atoms": 0.062}], "energy_above_that_mixture_meV_per_atom": 52}, "structure": {"cell": {"a": 6.878, "c": 13.478}, "sites": [["Sc", "4c", 0, 0, 0], ["Sc", "16l", 0.157, 0.657, 0.1318], ["Co", "8h", 0.3614, 0.8614, 0], ["Te", "4a", 0, 0, 0.25]], "relaxed_in": "r²SCAN", "before_relaxation": {"source": "a calculated one from the Alexandria database", "space_group": "I4/mcm", "cell": {"a": 6.87, "c": 13.582}, "sites": [["Sc", "4c", 0, 0, 0], ["Sc", "16l", 0.1591, 0.6591, 0.1309], ["Co", "8h", 0.3634, 0.8634, 0], ["Te", "4a", 0, 0, 0.25]]}}, "notes_on_the_results": {"notes": ["Another state ties with parallel spins, which are shown by convention.", "The relaxed crystal is itself among the listed phases, one from Alexandria.", "The magnetic order is undecided, since the lowest states are too close to rank with confidence."]}, "run_times": {"relaxation_and_ground_state": ["The learned potential PET-OMat, first guess at the structure, which DFT may not use (16 atoms): 11 s on 4 vCPUs (AMD EPYC).", "r²SCAN single point, 3 runs (16 atoms): from 15 s (147 k-points, light settings) to 34 s (128 k-points, spin-polarised, light settings) on 4 vCPUs (AMD EPYC), summing to 68 s.", "r²SCAN single point, 11 runs (spin-polarised): from 14 s (16 atoms, 147 k-points, light settings) to 48 s (32 atoms, 64 k-points, light settings) on 16 vCPUs (AMD EPYC), summing to 6.5 min.", "r²SCAN relaxation, 2 runs (spin-polarised): 32 s (16 atoms, 147 k-points, 5 steps) and 40 s (32 atoms, 64 k-points, 7 steps) on 16 vCPUs (AMD EPYC).", "r²SCAN single point (32 atoms, 64 k-points, spin-polarised, light settings): 94 s on 16 vCPUs (AMD EPYC).", "r²SCAN single point with band energies (16 atoms, 288 k-points, bands at 90 k-points, spin-polarised): 48 s on 16 vCPUs (AMD EPYC).", "r²SCAN single point with density of states (16 atoms, 75 k-points, 600-point k-mesh for the density of states, spin-polarised): 22 s on 16 vCPUs (AMD EPYC).", "r²SCAN+SOC single point with density of states (16 atoms, 75 k-points, 600-point k-mesh for the density of states): 63 s on 16 vCPUs (AMD EPYC).", "Together these used 3.1 vCPU-hours."]}}